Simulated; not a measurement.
{"formula": "Sr4Zr3O10", "space_group": "I4/mmm", "property": "spin–orbit splittings at the band edges", "method": {"name": "r²SCAN with spin–orbit coupling", "program": "dft", "known_error": "In our tests on 11 semiconductors with no atom heavier than tellurium, r²SCAN's split-off energies were typically 5% under the measured ones (in Carrier and Wei, arXiv:cond-mat/0403409), while its gaps are usually too narrow, and its spin splittings have had only one test against measurement (Sakano et al., arXiv:1205.3005)."}, "notes": ["The bands, and so the gap, were made self-consistent with spin–orbit coupling, with no atom moved.", "The crystal has an inversion, which with time reversal keeps every level twofold, so no band's spins are split.", "Coordinates of k are in the reciprocal axes of the conventional cell.", "The remaining notes are on the crystal's structure and ground state.", "The gap in r²SCAN is typically 20 to 30% too narrow, by our tests."], "caution": "The crystal's structure or ground state is in some doubt; see the notes after the results.", "structure": {"cell": {"a": 4.142, "c": 29.234}, "sites": [["Sr", "4e", 0, 0, 0.2958], ["Sr", "4e", 0, 0, 0.4302], ["Zr", "2a", 0, 0, 0], ["Zr", "4e", 0, 0, 0.1428], ["O", "4c", 0, 0.5, 0], ["O", "4e", 0, 0, 0.071], ["O", "4e", 0, 0, 0.2138], ["O", "8g", 0, 0.5, 0.1413]], "relaxed_in": "r²SCAN", "starting_structure": "a calculated one from the Alexandria database"}, "values": {"r²SCAN_gap_without_the_coupling_eV": 3.82, "r²SCAN_gap_with_the_coupling_eV": 3.82, "valence_top_at": "zone-boundary point k = (0.5, 0.5, 0)", "conduction_bottom_at": "Γ", "valence_spin_splitting_meV": 0, "valence_spin_splitting_coefficient_α_eV_Å": 0, "conduction_spin_splitting_meV": 0, "conduction_spin_splitting_coefficient_α_eV_Å": 0}, "ground_state": {"method": "r²SCAN", "program": "dft", "energy_above_hull_meV_per_atom": 40, "magnetic_order": "none"}, "notes_on_the_results": {"notes": ["Without the coupling, neither edge is a threefold level that lies clear of the other bands, so no split-off energy is given.", "The remaining notes are on the crystal's structure and ground state.", "Another structure of this formula, one from the Materials Project in space group Pbca, lies 35 meV per atom below the crystal."]}, "run_times": {"this_property": ["r²SCAN+SOC single point with band energies (17 atoms, 49 k-points, with a search for the band edges over many further k-points): 24 s on 16 vCPUs (AMD EPYC)."]}}